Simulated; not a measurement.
{"formula": "FrCoAmSe3", "space_group": "Cmcm", "property": "orbital make-up of the electronic states", "method": {"name": "r²SCAN+rVV10, with Löwdin's projections of the states", "program": "our DFT code", "known_error": "In our tests on 61 crystals, our DFT code and VASP agreed within 0.05 eV on a centre and 1 point on a share nine times in ten, but another choice of orbitals often changes a share by 10 to 60% of itself, and typically moves a centre by 0.1 eV, or by 0.3 for an early metal's d and 0.7 for a metal's p."}, "notes": ["Our DFT code projects the states on free atoms' orbitals, made orthogonal by Löwdin's method, and our own script averages over energy, so counts and shares are approximate.", "A shell's centre is the mean energy of the middle 80% of its filled states, over all its element's atoms, and its marks are the means around their 10% and 90% points. Its count includes its share of the bonds, so a formally empty shell has one too.", "Energies are from the Fermi level, and states are counted down to −12 eV, or −17 for Am 6d and Se 4p. A shell may have gaps between its marks, so its centre is a mean and needn't be a level. Weight in a distant band can pull a mark far out, and the centre too.", "In reality the 5f states of Am are much changed by spin–orbit coupling and by correlation, which are left out, so their figures are only a rough guide.", "Densities of states are of both spins, and are converged to about 5%, except beside narrow peaks and in dips. Those at the Fermi level are averaged over about 0.1 eV, so beside a steep edge they take in its tail.", "The empty d shell of Fr isn't projected on, though those of Ca, Sr and Ba are. So the other atoms' figures take in part of that weight, and can read up to about a fifth higher than they would beside one of those three.", "The rest of the states lies in shells that aren't named, such as most elements' outer s, or in no orbital, as between the atoms. Most metals' empty p shells aren't projected on, so their neighbours' counts and shares take in part of that weight.", "The d shell of Am is wide enough to take in part of the neighbours' states, so its weight in the filled states and at the Fermi level can be too high.", "These states are calculated without spin–orbit coupling, which would split Se 4p.", "The remaining notes are on the crystal's structure and ground state.", "Nearly all the compounds of Am and Fr from which the hull is built are copies of like elements' compounds, so a missing competing phase is likelier than usual.", "A partly filled 5f shell has several states in r²SCAN, and a calculation can end in one that is up to 0.1 eV per atom above the lowest, with another gap and another ranking of the magnetic orders. In our tests, r²SCAN's volumes for metals with moments on americium ran from 4 to 15% too large. In our tests against measurement, r²SCAN bound trivalent americium too weakly, by about 0.8 eV for each Am atom, and tetravalent by 0.4. So it can make americium divalent where it really isn't.", "The ground state's moments on americium are the spins alone, without the orbital moments that spin–orbit coupling brings. In trivalent americium, the usual kind, the orbital moment cancels the spin, so americium may really have no moment.", "DFT can miss strong correlation in the 5f bands of americium, so the real states at the Fermi level may be quite different.", "Without a U, r²SCAN+rVV10 can turn an insulating sulfide or selenide with moments into a metal, as r²SCAN did GaV₄S₈ in our tests, though most such metals had no gap in HSE06 either.", "r²SCAN+rVV10 can give a metal moments that are too large, or that the real one lacks, and can choose the wrong order."], "caution": "The crystal's structure or ground state is in some doubt; see the notes after the results.", "values": {"filled_shells": {"Co 3d": {"electrons_per_atom": 7.5, "centre_eV": -2.72, "lower_mark_eV": -4.4, "upper_mark_eV": -0.8}, "Am 6d": {"electrons_per_atom": 2.1, "centre_eV": null, "lower_mark_eV": null, "upper_mark_eV": -1.4}, "Am 5f": {"electrons_per_atom": 6.4, "centre_eV": -0.81, "lower_mark_eV": -1.8, "upper_mark_eV": -0.4}, "Se 4p": {"electrons_per_atom": 4.7, "centre_eV": -2.54, "lower_mark_eV": -4.2, "upper_mark_eV": -1.1}}, "states_at_the_fermi_level_per_eV_per_atom": 0.42, "mean_states_per_eV_per_atom_in_ranges_from_the_fermi_level": {"−1.5 to 0 eV": 1.21, "−0.3 to 0 eV": 0.36, "0 to 0.3 eV": 0.43, "0 to 1.5 eV": 0.4}, "shares_at_the_fermi_level_percent": {"Am 5f": 53, "Co 3d": 23, "Se 4p": 17, "Am 6d": 5, "the rest": 3}, "states_at_the_fermi_level_per_eV_per_atom_of_its_element": {"Co 3d": 0.58, "Am 6d": 0.12, "Am 5f": 1.34, "Se 4p": 0.14}}, "structure": {"cell": {"a": 4.16, "b": 16.053, "c": 10.995}, "sites": [["Fr", "4c", 0, 0.262, 0.25], ["Co", "4c", 0, 0.5351, 0.25], ["Am", "4a", 0, 0, 0], ["Se", "4c", 0, 0.9479, 0.25], ["Se", "8f", 0, 0.3844, 0.5654]], "relaxed_in": "r²SCAN+rVV10", "starting_structure": "a guess, made by putting other elements into another crystal's structure, with its cell estimated from like compounds, by learned potentials and a fit to DFT's volumes"}, "ground_state": {"method": "r²SCAN+rVV10", "program": "our DFT code", "energy_above_hull_meV_per_atom": 0, "magnetic_order": "antiferromagnetic", "kind_of_order_is_decided_in_this_method": false}, "notes_on_the_results": {"notes": ["Part of Am 6d lies far down, among the s bands, which pull its lower mark down to −12.7 eV, and can pull its centre too, which comes out at −4.64 eV, so neither is given as a value.", "Within 1.5 eV of the Fermi level the density of states, per eV and atom and averaged over about 0.1 eV, is highest (2.54) at −0.90 eV. It stays above half of that from −1.18 to −0.53 eV. Within 1.5 eV of the Fermi level it is lowest (0.15) at +0.55 eV.", "The remaining notes are on the crystal's structure and ground state.", "The magnetic order is undecided, since the lowest states are too close to rank with confidence.", "Spin–orbit coupling takes the ground state's density of states at the Fermi level from 0.42 to 0.52 per eV per atom."]}, "run_times": {"this_property": ["Our DFT code, r²SCAN+rVV10 single point with density of states (24 atoms, 108 k-points, 384-point k-mesh for the density of states, spin-polarised): 8.9 min on 16 vCPUs (Intel Xeon)."]}}